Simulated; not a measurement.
{"series": "Rh(CH2CHCHCH2)(Cp)* + O* → Rh(cyclo[CCHCHCHCH])(CH2CHCHCH2)* + OH* (Cp is cyclopentadienyl, C5H5) on Rh(111)", "what_changes": "the layer that covers the face", "about": "These values are gathered from the members' own records, and the series may have further members that aren't given here. A pair of members is compared in the methods that have both. The methods disagree on it if two put it in opposite orders, each by more than any stated margin, and it's otherwise too close to tell if one is within that margin. Signs are counted likewise. A percentage is null where the mean size is within the margin. Agreement between methods doesn't show that they're right.", "quantities": [{"quantity": "the top above the reactants, in eV", "methods_and_checks": ["Plane-wave PAW DFT. rev-vdW-DF2 made the structures and vibrations, from starts that learned potentials proposed, and r²SCAN+rVV10, optB88-vdW and RPBE are single points on those structures. optB88-vdW is close kin to rev-vdW-DF2, so their agreement shows little. RPBE has no dispersion, so it binds large fragments too weakly, to the slab and to each other. A star marks what is adsorbed. Energies are electronic, with no zero-point energy unless they say so. PET-MAD ran with D3 dispersion. A covered cell keeps its whole layer, and no barrier to getting through that is counted. Against 15 barriers of small molecules on Ru, Rh, Ir and NiAl, derived from measurements (three are those of functionals that match molecular beams, one of them RPBE), the mean absolute error was 0.41 eV (46% of the mean size) in rev-vdW-DF2, 0.50 (55%) in r²SCAN+rVV10, 0.35 (39%) in optB88-vdW and 0.16 (18%) in RPBE. On average rev-vdW-DF2 put the 7 from the gas 0.56 eV (77%) too low, the 5 splittings on the surface 0.29 eV (31%) too low and the 3 recombinations 0.28 eV (22%) too high. In rev-vdW-DF2, 29 differences between them of over 0.2 eV (0.87 on average) were 58% off, and 86% had the right sign. So rev-vdW-DF2 missed our pass mark (0.2 eV and 25%, with differences under 50% off and 85% right in sign). RPBE met it. Trends between faces are barely tested. No measured case had a halogen, a precursor or a large ligand, or was on Mo or a silicide. That check is of clean faces. Among spectators only two values were checked, water's binding among O on Ru and CO's barrier to burning among O on Rh (with 0.44 of a layer, against the measured 0.5), and the mean absolute error was 0.18 eV (20% of the mean size) in rev-vdW-DF2, 0.33 (37%) in r²SCAN+rVV10, 0.18 (21%) in optB88-vdW and 0.27 (30%) in RPBE. These are too few for a pass."], "members": [{"member": "none", "rev-vdW-DF2": 1.28, "r²SCAN+rVV10": 1.39, "optB88-vdW": 1.28, "RPBE": 1.4}, {"member": "O*, 16 in the cell, or 10.2 a nm²", "note": "Its own record lists doubts.", "rev-vdW-DF2": 1.61, "r²SCAN+rVV10": 2.2, "optB88-vdW": 1.5, "RPBE": 0.41}], "agreement": {"margin": 0.05, "all methods but RPBE": {"on_each_member's_sign": {"agree": 2, "disagree": 0}, "on_each_pair's_order": {"agree": 1, "disagree": 0}}, "all methods": {"on_each_member's_sign": {"agree": 2, "disagree": 0}, "on_each_pair's_order": {"agree": 0, "disagree": 1}}, "r²SCAN+rVV10 against rev-vdW-DF2": {"on_each_member's_sign": {"agree": 2, "disagree": 0}, "on_each_pair's_order": {"agree": 1, "disagree": 0}, "mean_difference": 0.35, "mean_absolute_difference_as_percent_of_the_mean_size": 24.2, "mean_absolute_difference_in_changes_between_members_as_percent_of_their_mean_size": 145.5}, "optB88-vdW against rev-vdW-DF2": {"on_each_member's_sign": {"agree": 2, "disagree": 0}, "on_each_pair's_order": {"agree": 1, "disagree": 0}, "mean_difference": -0.055, "mean_absolute_difference_as_percent_of_the_mean_size": 3.8, "mean_absolute_difference_in_changes_between_members_as_percent_of_their_mean_size": 33.3}, "RPBE against rev-vdW-DF2": {"on_each_member's_sign": {"agree": 2, "disagree": 0}, "on_each_pair's_order": {"agree": 0, "disagree": 1}, "mean_difference": -0.54, "mean_absolute_difference_as_percent_of_the_mean_size": 45.7, "mean_absolute_difference_in_changes_between_members_as_percent_of_their_mean_size": 400.0}}}]}